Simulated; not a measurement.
{"formula": "Y2Cu2Al", "space_group": "P4/mbm", "property": "electric field gradients and quadrupole couplings", "method": {"name": "r²SCAN", "program": "our DFT code", "known_error": "In our tests on 74 crystals, 83 quadrupole couplings of various elements lay typically 10% from the measured ones, and within 25% four times in five, though small ones can be far off."}, "notes": ["The gradients are for atoms at rest. Vzz is the tensor's principal value of largest size. A coupling is the size of eQVzz/h, for the isotope's tabulated quadrupole moment Q (Stone, IAEA, INDC(NDS)-0833, 2021)."], "caution": "Some of these results are doubtful; see the notes after them.", "values": {"sites": {"Y": {"Vzz_1e21_V_per_m2": 2.45, "asymmetry": 0.02}, "Cu": {"Vzz_1e21_V_per_m2": 5.33, "asymmetry": 0.13, "Vzz_axis": "along c", "isotope": "63Cu", "quadrupole_coupling_size_MHz": 28.3, "highest_NQR_line_MHz": 14.2}, "Al": {"Vzz_1e21_V_per_m2": 1.63, "asymmetry": 0.0, "isotope": "27Al", "quadrupole_coupling_size_MHz": 5.79, "highest_NQR_line_MHz": 1.74}}}, "structure": {"cell": {"a": 7.289, "c": 3.789}, "sites": [["Y", "4g", 0.1771, 0.6771, 0], ["Cu", "4h", 0.378, 0.878, 0.5], ["Al", "2b", 0, 0, 0.5]], "relaxed_in": "r²SCAN", "starting_structure": "a calculated one from the Open Quantum Materials Database"}, "ground_state": {"method": "r²SCAN", "program": "our DFT code", "energy_above_hull_meV_per_atom": 37, "magnetic_order": "none"}, "repeats": [{"of": "a calculation of field gradients", "report": ["Electric field gradients at Cu, by VASP in r²SCAN, for the crystal at rest. Vzz is the tensor's principal value of largest size, in 10²¹ V/m², and η its asymmetry. C_Q is the size of eQVzz/h, for ⁶³Cu, which has spin 3/2 and Q = −220 mb. Every atom is held where it was in our DFT code's calculation of the field gradients.", "Cu: Vzz = +5.19 along c and η = 0.15, so ⁶³Cu has C_Q = 27.6 MHz and its NQR line at 13.9 MHz.", "Vzz at other sites: Y +2.38, Al +1.57.", "In our tests in r²SCAN, gradients of over 10²¹ V/m² differed between the two codes by 2.5% in the median, and by 14% or more at one site in ten.", "The number of sites follows from the structure, which the repeat holds, so it isn't checked."]}], "notes_on_the_results": {"notes": ["By Löwdin's projections, Cu's d orbitals hold 9.69 electrons, and dxy + dx²−y² − (dxz + dyz)/2 − dz² is +0.02, with z along the axis of Vzz. These counts move charge from anions to cations, so they compare only between sites with like neighbours, and to about 0.03 electron. A positive imbalance makes Vzz more positive, but uneven p orbitals, which aren't counted, often outweigh it.", "At Y and Al, a coarser mesh of k-points may change the gradient by up to a quarter, or by 0.04 × 10²¹ V/m² where it is small.", "The remaining notes are on the crystal's structure and ground state.", "Another structure of this formula, one from Alexandria in space group Immm, lies 25 meV per atom below the crystal."]}, "run_times": {"this_property": ["Our DFT code, r²SCAN single point with electric field gradients, 2 runs (10 atoms): 10 s (1,920 k-points) and 16 s (980 k-points) on 16 vCPUs.", "Our DFT code, r²SCAN single point (10 atoms, 448 k-points): 31 s on 4 vCPUs (Intel Xeon).", "Together these used 9.0 vCPU-minutes."]}}